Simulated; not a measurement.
{"film": "Mo", "face": "Mo(111)", "precursor": "Mo(CO)6", "co_reactants": ["N2H4"], "about": "A calculated cycle of thermal atomic layer deposition (ALD), in growth on one face of the film itself, so it says nothing of nucleation on another material. Its values are calculated, and use a measurement only where they say so. The precursor and the process may never have been tried, and volatility wasn't calculated. * marks an adsorbed species, (g) a gas and (s) a solid. Formulas show which atoms are joined, and no multiple bonds.", "caveat": "In rev-vdW-DF2's tests of this slab with Cl, CO and an adatom, a finer k-mesh than the energies' moved an energy of adsorption by up to 0.03 eV (1.5%), a wider cell (where the site was the same) by 0.010 eV (0.6%), and more held layers by 0.06 eV (3.7%), where the percentages are of those energies' mean size.", "series": ["Thermal ALD on Mo(111) with N2H4, in which the metal's precursor changes", "Thermal ALD on Mo(111) from Mo(CO)6, in which the co-reactant changes", "Thermal ALD from Mo(CO)6 and N2H4, in which the film or its face changes"], "conditions": "Mo(CO)6 at 10 Pa for 2 s, then N2H4 at 100 Pa for 10 s, each followed by 5 s in vacuum.", "method": {"slab": "The slab was cut from the crystal at rev-vdW-DF2's lattice (a = 3.149 Å), and is 9.7 Å thick, with its lowest 50% of atoms held. In rev-vdW-DF2 its surface energy is 8% above that of the lowest face that was tried, (110).", "dft": "Plane-wave PAW DFT in our DFT code. Each adsorbed fragment and each step was calculated alone on a slab about 11 to 14 Å wide. Learned potentials proposed poses and paths, and rev-vdW-DF2 gave the structures and the adsorbates' harmonic vibrations. r²SCAN+rVV10, optB88-vdW and RPBE are single points on those. optB88-vdW is close kin to rev-vdW-DF2, so their agreement shows little. RPBE has no dispersion, and can leave a molecule unbound on those structures, which acts as a false barrier to its landing, so its kinetics means little for bulky precursors.", "network": "The steps were listed by rule: the loss of each ligand, the scissions of small fragments, chosen transfers of H and of ligands, and the ways to volatile products. A step outside that list may be faster. A metal complex or silane that any of our cycles doses is taken only in the pose in which it lands, even where a step makes it on the face. Some have a form that is lower by 0.2 to about 2 eV, so such a step can be far too slow. No step here joins C* to C2*, which can matter. ", "rates": "Harmonic transition-state theory, on the adsorbates' own modes less a saddle's lowest, with those under 50 cm⁻¹ raised to that, and ideal gases with their full entropy. There's no tunnelling, and equivalent paths count once. Diffusion and a molecule's landing in its adsorbed state are assumed to have no barrier. An atom joins or leaves a solid, with no barrier, as a bare adatom. On a flat face a lone one usually lies well above the solid, so the last ligand may leave more easily at a real step or island. A metal atom can also do so with one of the face's O, as at a kink, and in a further run with one halogen. Either can give etching, which may or may not be real. Where DFT's layers of a compound film's own elements, or of Al or Zn, gather into islands, atoms also pass straight between those and the solids, which can speed etching as well as growth, though a step's values are a lone adatom's. Other atoms first have to leave theirs.", "simulation": "Our own mean-field rate equations, with 15 sites a nm² and nothing fitted to measurements, ran from the clean face for up to 100 cycles. Residues can go on building up for thousands, so even a growth that isn't marked as still changing may later fall, or stop. By-products never return, one with a metal, Si or B but no C or H leaves no faster than its vapour pressure in that functional allows (where it isn't also a reactant, and the calculated solids and 100 Pa of O2 can make it up; RPBE's is often many powers of ten above the others', and can give false etching), and the face keeps its structure. In a cycle, residues stay on top and block the face, and a solid that their chemical potentials favour is only noted. The precursor was also run by itself, on the steps that all its cycles on this face share, and once more with its metal's carbides, nitrides, oxides and phosphides free to grow and one atomic layer of the film within reach. Any carbon of its own can also become graphite, with no barrier, in a third such run, and in no other. In those three its own O, and its N except on a nitride, are crowded as its other fragments are. No other solid has a surface of its own, so the model can miss the growth of an oxide that ends a real window. The cycles ended sooner only where they repeated exactly, or were very slow to integrate. Any others are marked as still changing if their deposit varied by over 5% plus 0.005 atoms a nm² in the last 30, unless they swing. A swing's mean can depend on the time steps. Bare foreign adatoms that are under 1e-20 a site name no solid, unless the face also holds islands of them, or bare carbon chains.", "crowding": "A fragment's binding weakens as in DFT's layers of it, or of one with the same two or more atoms other than H, and steeply beyond the densest, which a small cell can make too sharp for a large ligand. Any other, and NH3, is raised by the layer's spreading pressure times its van der Waals footprint, and if it's volatile by at most its binding. Any attraction in DFT's layers is left out, unless single atoms gather into islands. A gas with a calculated vapour pressure counts as volatile above 1e-4 Pa, a sharp switch that can itself start or stop the growth. Only this cycle's own layers lend their curves, so another cycle on this face may crowd the same fragment differently. A molecule that may lie on top of the layer takes almost no room, so one that evaporates slowly can pile up past a layer. A metal complex's saddle is raised as its reactants are, and any other by the mean of its two sides. There are no hydrogen bonds between unlike species, so NH3 and H2O are hindered too much. In 5678 of our rev-vdW-DF2 calculations of a fragment or a saddle in a layer of another, made after this rule was chosen, the mean rise was 0.52 eV, and 0.80 eV by this rule, whose mean error was 0.50 eV (77% of the rises' mean size). 40% of those layers were of O, CO, Cl or F, and 75% on pure metals. A full layer can jam, since a step's products need their whole size in it, which can give a false lack of growth. Growth can be very sensitive to those sizes: making one residue 7% smaller cut one cycle's a hundredfold, and giving fragments that differ only in H their own sizes, in place of one, moved some onsets by over 200 K, in several functionals alike. The model also assumes that H crowds only H, that bare metal atoms crowd only each other, that a co-reactant's own O, N, halogen, Si, B, Al or Zn species crowd only each other (but for O beside a halide or oxide precursor), and that all the rest crowd each other. In DFT's layers those groups do crowd each other. The assumption stands in for a real layer's defects and for reactions on top of it, so the groups' amounts can add up to more than a real face holds. One further run has a single group."}, "checks_against_measurements": ["This model missed our pass mark against published processes (70% of each outcome right, and temperatures within 50 K, better than guessing their median and 75% in order). So did an earlier version, whose cases guided its changes. It ran at its own doses, on flat faces, and is fitted to no case, but wasn't built blind to any. Growth counted, self-limited or not, at any temperature that the paper tried, unless one foreign solid stayed favoured. The figures are rev-vdW-DF2's. Its new cases are too few for a pass. Of 6 processes that grew the metal, it grew it in 3, but all of those are just old cases with one more dose. In 6 that grew an oxide or a nitride, it grew no metal, but nothing else either. For 7 precursors, its temperatures of decomposition were a mean 219 K from the published ones (42% of the absolute temperature; +162 K with its sign), or 120 K (23%; +40 K) if their carbon can become graphite, against 85 K for guessing their median. Many of the published ones are only upper bounds, and one is disputed. On the old cases, which are no test of the changes, it grew the metal in 19 of the 24 that did (RPBE in 4, and rev-vdW-DF2 in 2 if every adsorbate crowds every other), and wrongly in 3 of the 11 that didn't. It was off by 78 K (16%; +58 K) in 18 lowest reported temperatures of growth, against 47 K for guessing, and by 267 K (50%; +255 K) in 8 of decomposition, or 126 K (24%; +37 K) with graphite, against 86 K. Temperatures outside 50 to 650 °C count as those ends, and without graphite 9 of the 15 precursors didn't decompose below 650 °C. Most of the processes that grew the metal burn the ligands of Ru, Rh or Ir, and none confirms the model's growth from a chloride, or of a silicide or an aluminide.", "The model also missed our pass mark on published processes for Co, Cu, Ni, Pt, W and four nitrides, with no silicide or aluminide among them. They were listed beforehand, but the model was then changed after runs on closely related cycles, and a few weren't calculated. In rev-vdW-DF2 it grew the metal in 13 of 15 that did (7 if every adsorbate crowds every other, and 4 in RPBE), though two of those were only a Cu precursor's own decomposition. The count stayed at 13 until more of nitrogen's steps were added, which made it 14, but that came after these results had been seen, so the gain is no test. It grew the metal in just 2 of 12 more that had been set aside as poorer tests. It grew a conducting nitride in 2 of 10 that did, and only from 450 °C. Of 28 that gave an oxide, another nitride or nothing, it wrongly grew the conductor in 11 (4 with that crowding), and nothing in 14. With O₂ or O₃ as the only co-reactant, all 12 processes of Co, Cu, Ni and W really gave oxides, but it gave the metal in 7. It was off by a mean 122 K (23% of the absolute temperature; +89 K with its sign) in 11 lowest reported temperatures of growth, most of all on the nitrides, against 79 K for guessing their median. In 11 temperatures of decomposition, many only bounds and none on Cu or Ni, it was off by 264 K (51%; +264 K), or 135 K (26%; +84 K) with graphite, against 66 K. Those figures count as 650 °C the 2 that didn't grow below that, and the 7 that didn't decompose (1 with graphite).", "Against the tabulated enthalpies of 26 whole reactions of 12 precursors (halides, carbonyls and RuO₄), for each molecule of precursor, the mean absolute error was 1.57 eV (47% of the mean size) in rev-vdW-DF2, 1.59 (47%) in r²SCAN+rVV10, 1.94 (57%) in optB88-vdW and 1.76 (52%) in RPBE. Every one was too far uphill in every method, so the methods' spread doesn't show this error. VASP repeated three of them in all but RPBE, and was a further 0.05 to 0.36 eV uphill (2% to 13% of the error). In rev-vdW-DF2, 93 differences between them of over 0.3 eV (5.1 on average) were 15% off, and 95% had the right sign. So rev-vdW-DF2 missed our pass mark (0.5 eV and 15%). For 3 that burn two precursors' ligands, the mean absolute error was 5.53 eV (8.9% of the mean size) in rev-vdW-DF2, 4.46 (7.1%) in r²SCAN+rVV10, 5.67 (9.1%) in optB88-vdW and 4.88 (7.8%) in RPBE. So rev-vdW-DF2 missed our pass mark (the same).", "Against 15 barriers of small molecules on Ru, Rh, Ir and NiAl, derived from measurements (three are those of functionals that match molecular beams, one of them RPBE), the mean absolute error was 0.41 eV (46% of the mean size) in rev-vdW-DF2, 0.50 (55%) in r²SCAN+rVV10, 0.35 (39%) in optB88-vdW and 0.16 (18%) in RPBE. On average rev-vdW-DF2 put the 7 from the gas 0.56 eV (77%) too low, the 5 splittings on the surface 0.29 eV (31%) too low and the 3 recombinations 0.28 eV (22%) too high. In rev-vdW-DF2, 29 differences between them of over 0.2 eV (0.87 on average) were 58% off, and 86% had the right sign. So rev-vdW-DF2 missed our pass mark (0.2 eV and 25%, with differences under 50% off and 85% right in sign). RPBE met it. Trends between faces are barely tested. No measured case had a halogen, a precursor or a large ligand, or was on Mo or a silicide.", "Against 9 binding energies of H, O and small molecules on Ru, Rh and Ir, derived from measurements, the mean absolute error was 0.33 eV (29% of the mean size) in rev-vdW-DF2, 0.49 (43%) in r²SCAN+rVV10, 0.33 (29%) in optB88-vdW and 0.29 (25%) in RPBE. In rev-vdW-DF2, all of them were too strong. RPBE's error is mostly that of NH₃ and two alkanes, which it binds too weakly or not at all. In rev-vdW-DF2, 7 differences between them of over 0.2 eV (0.61 on average) were 25% off, and 100% had the right sign. So rev-vdW-DF2 missed our pass mark (0.2 eV and 25%, with differences under 50% off and 85% right in sign). Trends between faces are barely tested. No measured case had a halogen, a precursor or a large ligand, or was on Mo or a compound."], "this_network": {"fragments": 52, "steps": {"with a saddle": 83, "dropped, since a fragment of theirs falls apart by itself": 1}, "layers": 16}, "how_steps_are_given": "Each functional's list is the reaction energy and the barrier (electronic, in eV), and log10 of the rate constant per second at 200, 300 and 400 °C. All are for the bare face, and count from reactants that lie apart, so crowding changes them. A rate is the constant times each reactant's coverage, and a landing's is for one site at its dose's pressure. The bonds and the prefactor are rev-vdW-DF2's, and the prefactor goes with the electronic barrier at 300 °C. The lists of fastest steps rank only scissions, chosen transfers and desorption, and not additions or most other reverse steps, which may be faster.", "cycle": {"simulation": "rev-vdW-DF2's at 100 °C", "outcome": "unlimited growth, with solid MoN favoured; the precursor by itself deposits more if its residues can form Mo2C", "its last cycle's balance for each Mo atom, to two figures, without traces but with side reactions, which an endless supply of gas can make huge": "Mo(CO)6(g) + 0.06 N2H4(g) → Mo(s) + 6 CO(g) + 0.12 H2(g) + 0.06 N2(g)", "route": "One closed route along that cycle's net flows, for one unit of Mo. Others run beside it, so its net reaction needn't be the balance. On balance this route takes up no N2H4.", "net": {"reaction": "Mo(CO)6(g) → Mo(s) + 6 CO(g)", "electronic energy, and free energy at 200, 300 and 400 °C with each gas at 1 bar, in eV": {"rev-vdW-DF2": [5.08, 1.32, 0.61, -0.1], "r²SCAN+rVV10": [5.26, 1.5, 0.79, 0.09], "optB88-vdW": [5.06, 1.31, 0.59, -0.11], "RPBE": [4.55, 0.79, 0.07, -0.63]}, "agreement": "The functionals agree on the sign at 300 °C, where they differ by up to 0.72 eV, or 140% of its mean size.", "by_other_methods": {"about": "Enthalpy at 298 K, partly from measurement. The gases and the solid's free atoms are in each method, in Gaussians, with rev-vdW-DF2's vibrations. The atoms condense by their elements' measured enthalpies of sublimation (CRC Handbook, 2000), and a compound forms from its elements in rev-vdW-DF2. It has no spin–orbit coupling, whose lowering of a heavy atom would put deposition further downhill. No rate or simulation uses it. Against the tabulated enthalpies of 12 reductions of gaseous halides and oxides by H₂, the mean absolute error was 0.46 eV (20% of the mean size) in ωB97M-V, 0.55 (23%) in ωB97M(2) and 0.35 (15%) in CCSD(T). So ωB97M-V missed our pass mark (0.5 eV and 15%). On the 26 reactions by which the slabs' methods were checked, the mean absolute error was 0.72 eV (21% of the mean size) in ωB97M-V, 0.85 (25%) in ωB97M(2) and 0.32 (9.4%) in CCSD(T). On the 3 that burn ligands, the mean absolute error was 1.68 eV (2.7% of the mean size) in ωB97M-V, 1.68 (2.7%) in ωB97M(2) and 0.32 (2.1%) in CCSD(T) (on the 1 that gave a value). No scored case had Rh or Ir.", "enthalpy_at_25_°C_eV": {"CCSD(T)": 2.57, "ωB97M-V": 2.15, "ωB97M(2)": 3.05}}}, "doses": [{"dose": "Mo(CO)6", "sum": "Mo(CO)6(g) → Mo(s) + 6 CO(g)", "steps": [{"step": "Mo(CO)6(g) → Mo(CO)6*", "rev-vdW-DF2": [-4.41, 0.0, 3.7, 3.7, 3.6], "r²SCAN+rVV10": [-5.01, 0.0, 3.7, 3.7, 3.6], "optB88-vdW": [-4.12, 0.0, 3.7, 3.7, 3.6], "RPBE": [-1.82, 0.0, 3.7, 3.7, 3.6]}, {"step": "Mo(CO)6* → Mo(CO)5* + CO*", "rev-vdW-DF2": [-1.07, 0.09, 11.8, 11.9, 12.0], "r²SCAN+rVV10": [-1.22, 0.09, 11.7, 11.9, 12.0], "optB88-vdW": [-0.95, 0.06, 12.0, 12.2, 12.2], "RPBE": [-0.67, 0.01, 12.6, 12.6, 12.7], "bonds_at_the_saddle": "Mo–C 2.49 Å", "log10_prefactor": 12.7}, {"step": "Mo(CO)5* → Mo(CO)4* + CO*", "rev-vdW-DF2": [-0.93, 0.13, 11.1, 11.4, 11.6], "r²SCAN+rVV10": [-1.0, 0.17, 10.6, 11.0, 11.3], "optB88-vdW": [-0.92, 0.07, 11.7, 11.9, 12.0], "RPBE": [-1.14, 0.0, 13.0, 13.1, 13.1], "bonds_at_the_saddle": "Mo–C 2.75 Å", "log10_prefactor": 12.5}, {"step": "Mo(CO)4* → Mo(CO)3* + CO*", "rev-vdW-DF2": [-0.21, 0.06, 12.3, 12.4, 12.5], "r²SCAN+rVV10": [-0.11, 0.07, 12.2, 12.4, 12.5], "optB88-vdW": [-0.22, 0.05, 12.4, 12.5, 12.6], "RPBE": [-0.68, 0.01, 12.9, 12.9, 12.9], "bonds_at_the_saddle": "Mo–C 2.78 Å", "log10_prefactor": 13.0}, {"step": "Mo(CO)3* → Mo(CO)2* + CO*", "rev-vdW-DF2": [-0.11, 0.19, 9.7, 9.8, 10.0], "r²SCAN+rVV10": [-0.17, 0.01, 11.6, 11.5, 11.4], "optB88-vdW": [0.08, 0.32, 8.3, 8.7, 9.0], "RPBE": [0.66, 0.96, 1.4, 3.0, 4.2], "bonds_at_the_saddle": "Mo–C 2.60 Å", "log10_prefactor": 11.5}, {"step": "Mo(CO)2* → Mo(CO)* + CO*", "rev-vdW-DF2": [0.11, 0.39, 9.4, 10.2, 10.7], "r²SCAN+rVV10": [0.08, 0.34, 9.9, 10.6, 11.0], "optB88-vdW": [0.12, 0.36, 9.8, 10.4, 10.9], "RPBE": [0.05, 0.28, 10.5, 11.1, 11.5], "bonds_at_the_saddle": "Mo–C 3.41 Å", "log10_prefactor": 13.6}, {"step": "Mo(CO)* → Mo* + CO*", "rev-vdW-DF2": [-0.26, 0.13, 11.1, 11.3, 11.5], "r²SCAN+rVV10": [-0.15, 0.2, 10.3, 10.7, 11.0], "optB88-vdW": [-0.23, 0.13, 11.1, 11.3, 11.5], "RPBE": [-0.24, 0.17, 10.7, 11.0, 11.2], "bonds_at_the_saddle": "Mo–C 2.43 Å", "log10_prefactor": 12.5}, {"step": "CO* → CO(g)", "times": "6", "rev-vdW-DF2": [2.03, 2.03, -5.0, -1.3, 1.3], "r²SCAN+rVV10": [2.18, 2.18, -6.6, -2.6, 0.1], "optB88-vdW": [1.92, 1.92, -3.8, -0.3, 2.1], "RPBE": [1.42, 1.42, 1.5, 4.0, 5.8], "log10_prefactor": 16.6}, {"step": "Mo* → Mo(s)", "reaction_energy_eV": {"rev-vdW-DF2": -0.21, "r²SCAN+rVV10": -0.24, "optB88-vdW": -0.19, "RPBE": -0.17}}]}]}, "competing_reactions": {"fastest_steps_of_each_reactant_and_ligand": {"Mo(CO)6*": [{"step": "Mo(CO)6* → Mo(CO)5* + CO*", "values": "as above"}, {"step": "Mo(CO)6* → Mo(CO)6(g)", "rev-vdW-DF2": [4.41, 4.41, -27.4, -19.1, -13.3], "r²SCAN+rVV10": [5.01, 5.01, -33.8, -24.4, -17.8], "optB88-vdW": [4.12, 4.12, -24.3, -16.6, -11.2], "RPBE": [1.82, 1.82, 0.2, 3.7, 6.1], "log10_prefactor": 19.7}], "N2H4*": [{"step": "N2H4* → 2 NH2*", "rev-vdW-DF2": [-2.86, 0.26, 11.2, 11.6, 11.9], "r²SCAN+rVV10": [-3.1, 0.33, 10.4, 11.0, 11.3], "optB88-vdW": [-2.92, 0.22, 11.6, 11.9, 12.2], "RPBE": [-2.84, 0.28, 11.0, 11.5, 11.8], "bonds_at_the_saddle": "N–N 1.74 Å", "log10_prefactor": 13.9}, {"step": "N2H4* → NH2NH* + H*", "rev-vdW-DF2": [-1.15, 0.46, 9.6, 10.2, 10.6], "r²SCAN+rVV10": [-1.28, 0.47, 9.5, 10.1, 10.5], "optB88-vdW": [-1.17, 0.5, 9.2, 9.9, 10.3], "RPBE": [-1.06, 0.57, 8.4, 9.2, 9.7], "bonds_at_the_saddle": "N–H 1.32 Å", "log10_prefactor": 14.2}, {"step": "N2H4* → N2H4(g)", "rev-vdW-DF2": [1.47, 1.47, 1.8, 4.4, 6.2], "r²SCAN+rVV10": [1.61, 1.61, 0.4, 3.3, 5.2], "optB88-vdW": [1.46, 1.46, 2.0, 4.6, 6.3], "RPBE": [0.7, 0.7, 10.1, 11.2, 12.0], "log10_prefactor": 17.4}], "CO*": [{"step": "CO* → C* + O*", "rev-vdW-DF2": [-0.9, 0.64, 6.4, 7.5, 8.3], "r²SCAN+rVV10": [-0.99, 0.66, 6.3, 7.4, 8.2], "optB88-vdW": [-0.9, 0.64, 6.4, 7.5, 8.3], "RPBE": [-0.62, 0.81, 4.6, 6.0, 7.0], "bonds_at_the_saddle": "C–O 1.76 Å", "log10_prefactor": 13.2}, {"step": "CO* → CO(g)", "values": "as above"}]}, "the_precursor_alone": {"about": "One dose and purge of the precursor on the clean face at 400 °C, in rev-vdW-DF2's simulation.", "gases_given_off_less_taken_up_per_nm2": {"CO(g)": 3200, "Mo(CO)6(g)": -540, "CO2(g)": 0.78}, "left_on_each_nm2": {"O*": 4.8, "C2*": 2.8, "Mo*": 0.97}, "one_of_its_routes": "Mo(CO)6(g) → Mo(s) + 6 CO(g)", "steps": [{"step": "Mo(CO)6(g) → Mo(CO)6*", "values": "as above"}, {"step": "Mo(CO)6* → Mo(CO)5* + CO*", "values": "as above"}, {"step": "Mo(CO)5* → Mo(CO)4* + CO*", "values": "as above"}, {"step": "Mo(CO)4* → Mo(CO)3* + CO*", "values": "as above"}, {"step": "Mo(CO)3* → Mo(CO)2* + CO*", "values": "as above"}, {"step": "Mo(CO)2* → Mo(CO)* + CO*", "values": "as above"}, {"step": "Mo(CO)* → Mo* + CO*", "values": "as above"}, {"step": "CO* → CO(g)", "times": "6", "values": "as above"}, {"step": "Mo* → Mo(s)", "values": "as above"}]}, "by_thermodynamics": {"about": "Each reactant's most favourable overall reaction by itself or with the film, whatever its rate, among the calculated solids and this network's gases, by rev-vdW-DF2's free energy at 300 °C.", "Mo(CO)6": {"reaction": "14 Mo(s) + Mo(CO)6(g) → 6 Mo2C(s) + 3 MoO2(s)", "electronic energy, and free energy at 200, 300 and 400 °C with each gas at 1 bar, in eV": {"rev-vdW-DF2": [-12.88, -11.18, -10.78, -10.4], "r²SCAN+rVV10": [-13.41, -11.72, -11.31, -10.93], "optB88-vdW": [-13.02, -11.33, -10.93, -10.54], "RPBE": [-7.84, -6.15, -5.75, -5.36]}, "agreement": "The functionals agree on the sign at 300 °C, where they differ by up to 5.56 eV, or 57% of its mean size."}, "N2H4": {"reaction": "4 Mo(s) + N2H4(g) → 2 Mo2N(s) + 2 H2(g)", "electronic energy, and free energy at 200, 300 and 400 °C with each gas at 1 bar, in eV": {"rev-vdW-DF2": [-2.49, -3.43, -3.52, -3.62], "r²SCAN+rVV10": [-2.29, -3.23, -3.32, -3.42], "optB88-vdW": [-2.59, -3.53, -3.63, -3.73], "RPBE": [-1.28, -2.22, -2.32, -2.42]}, "agreement": "The functionals agree on the sign at 300 °C, where they differ by up to 1.31 eV, or 41% of its mean size."}}, "decomposition_in_the_gas": {"method": "Single points in Gaussian bases in our DFT code, on PBE0-D3(BJ) structures, for the single steps that a search with the learned potential OrbMol-v2 found likeliest. Saddles have transition-state theory's rates, and bonds that break without one a ceiling, from rejoining at every collision. The rates are for 10 Pa of the vapour in 100 Pa of N2, and are forward ones alone, so less is lost where the products rejoin. Surfaces, chains and routes of several steps aren't counted, and can be far faster. Against 5 measured rates of silanes' and aluminium alkyls' eliminations at high pressure, the rates were off by a mean factor of 18.1 in ωB97M-V, 19.8 in PBE0-D3(BJ) and 86.0 in r²SCAN-D4. As free-energy barriers, in ωB97M-V, 8 differences between them of over 0.2 eV (0.68 on average) were 29% off, and 100% had the right sign. So ωB97M-V missed our pass mark (tenfold, with differences under 50% off and 85% right in sign). No transition metal's rate was checked, nor the slowing at low pressure. These rates aren't in the simulation.", "Mo(CO)6": {"fastest_at_400_°C": "Mo(CO)6 → Mo(CO)5 + CO", "log10 of a ceiling on the calculated channels' forward rate per second at 200, 300 and 400 °C": {"ωB97M-V": [1.6, 4.4, 5.6], "PBE0-D3(BJ)": [0.0, 3.2, 5.1], "r²SCAN-D4": [0.0, 3.2, 5.1], "ωB97M(2)": [0.3, 3.5, 5.2], "CCSD(T)": [1.2, 4.1, 5.5]}}, "N2H4": {"fastest_at_400_°C": "N2H4 → 2 NH2", "doubts": ["The total lacks N2H4 → NHNH + H2, which has no rate but may be faster."], "log10 of a ceiling on the calculated channels' forward rate per second at 200, 300 and 400 °C": {"ωB97M-V": [-16.7, -11.6, -8.0], "PBE0-D3(BJ)": [-16.1, -11.1, -7.6], "r²SCAN-D4": [-13.5, -9.0, -5.9], "ωB97M(2)": [-16.8, -11.7, -8.1], "CCSD(T)": [-15.6, -10.7, -7.3]}}}}, "simulated_growth": {"about": "Simulated every 25 °C. Growth is the metal's atoms a nm² in the last cycle, and counts from 0.15. It's unlimited, as in chemical vapour deposition, if it's over 30 or if a dose of the precursor by itself still deposits over a quarter as much after 200 to 1,900 s of it, on the shared steps, which lack any traps or routes that this cycle's add. That deposit may then still be changing, by tenfold or more. What one reactant deposits otherwise is named at about that share, and etching is a net loss of the metal. Such rates assume an endless supply of gas. Self-limited growth needn't be saturated, since the cycle may clear the residues that stop a reactant by itself. A window is where growth is self-limited, the metal's share of the deposit is within 9 at.% of the film's, the precursor doesn't go on depositing with its residues, and no foreign solid is named. One is named only if it's favoured at the end of every dose (in unlimited growth, of the precursor's), among the elements and the incomplete set of compounds, nearly all binary, that were calculated. The face also has to hold over one atom a nm² of each of its foreign elements, even if only in whole ligands, so a solid may be favoured within a window too. Of several, the one that gains most for each of its atoms is named, though another may be more stable. All four functionals put every checked deposition from a halide, a carbonyl or RuO4 too far uphill, by about half of its enthalpy's mean size, so a lack of growth, or etching, may be false even where they agree.", "doubt": "The precursor's carbon has no sink in the model's main runs, so any that stays shuts the face, and limits the growth by assumption. A lack of deposition by the precursor alone, or a window's upper end, is therefore no sign that it's stable. In the other limit, if its carbon can also become graphite with no barrier, which may be too easy, the precursor alone first goes on depositing at 100 °C in rev-vdW-DF2. Only bare C atoms and chains become graphite, so any other fragments can jam the face, and delay that by over 100 K. In r²SCAN+rVV10 the equations couldn't be integrated at some temperatures up to 400 °C, which count as giving no growth. Growth counts as self-limited at 200 °C in optB88-vdW, though it's unlimited at a lower temperature. Only thresholds tell the two apart, so it may still rise in step with the dose. Near or below the simulated amounts of N*, DFT's layers rebuild the face or react, so their saturation is unsure, and a real face may go on reacting.", "rev-vdW-DF2": {"outcomes": {"50 to 75 °C": "no growth of Mo, with solid MoN favoured", "100 to 175 °C": "unlimited growth, with solid MoN favoured; the precursor by itself deposits more if its residues can form Mo2C", "200 to 625 °C": "unlimited growth, with solid MoC favoured; the precursor by itself deposits more if its residues can form Mo2C", "650 °C": "unlimited growth, with solid MoC favoured"}, "°C": [100, 150, 200, 250, 300, 350, 400], "Mo in a cycle": [0.15, 2.2, 60, 56, 71, 72, 100], "Mo from the precursor alone, with no sink for its carbon": [0.16, 2.2, 3.1, 27, 50, 29, 18], "the same if its residues can form solids": [0.72, 13, 310, 3900, 35000, 130000, 110000], "Mo from the precursor alone, if its residues can form solids, and its carbon graphite, with no barrier": [0.73, 14, 320, 4600, 42000, 130000, 110000], "still_changing_in_the_last_cycle": "200 to 450 °C", "earlier_cycles_that_did_grow_where_the_last_doesn't,_if_ten_or_more": {"75 °C": 22}, "C left in broken ligands by its first dose": [3.2, 5.4, 5.5, 6.4, 6.5, 5.7, 5.6], "at_75_°C_where_the_cycles_give_no_growth": {"left_on_each_nm2": {"N*": 14, "O*": 4.0, "C2*": 2.0, "Mo(CO)3*": 0.84}, "most_limiting_step": "None was confirmed. Making Mo(CO)2* → Mo(CO)* + CO* ten times faster both ways raises the growth a few cycles later from 0.12 to 0.23, the most of 5 tried that pile up no residue, but that gain fades. Over the last 20 of 200 more cycles the mean growth is 0.13 with that haste, and 0.11 without. No other step was followed so long."}}, "r²SCAN+rVV10": {"outcomes": {"50 to 75 °C": "no growth of Mo, with solid MoN favoured", "100 °C": "no growth of Mo, with solid MoN favoured; the precursor by itself deposits more if its residues can form Mo2C", "125 to 200 °C": "unlimited growth, with solid MoN favoured; the precursor by itself deposits more if its residues can form Mo2C", "225 to 350 °C": "unlimited growth, with solid MoC favoured; the precursor by itself deposits more if its residues can form Mo2C", "375 °C": "the equations couldn't be integrated", "400 to 425 °C": "unlimited growth, with solid C favoured; the precursor by itself deposits more if its residues can form Mo2C", "450 to 650 °C": "unlimited growth, with solid MoC favoured; the precursor by itself deposits more if its residues can form Mo2C"}, "°C": [100, 150, 200, 250, 300, 350, 400], "Mo in a cycle": [0.11, 0.55, 15, 35, 15, 23, 27], "Mo from the precursor alone, with no sink for its carbon": [0.1, 0.5, 4.0, 0.75, 6.4, 14, 13], "the same if its residues can form solids": [0.15, 5.0, 82, 1300, 3300, 66000, 120000], "Mo from the precursor alone, if its residues can form solids, and its carbon graphite, with no barrier": [0.15, 5.6, 91, 1500, 16000, 120000, 120000], "still_changing_in_the_last_cycle": "200 to 350 and 400 to 450 °C", "earlier_cycles_that_did_grow_where_the_last_doesn't,_if_ten_or_more": {"100 °C": 13}, "C left in broken ligands by its first dose": [1.5, 5.5, 5.6, 6.8, 9.9, 11, 10], "at_100_°C_where_the_cycles_give_no_growth": {"left_on_each_nm2": {"N*": 14, "O*": 5.1, "H*": 4.4, "C2*": 3.0}}}, "optB88-vdW": {"outcomes": {"50 to 75 °C": "no growth of Mo, with solid MoN favoured", "100 to 125 °C": "unlimited growth, with solid MoN favoured; the precursor by itself deposits more if its residues can form MoO2", "150 to 175 °C": "unlimited growth, with solid MoN favoured; the precursor by itself deposits more if its residues can form Mo2C", "225 to 300 °C": "unlimited growth, with solid MoC favoured; the precursor by itself deposits more if its residues can form Mo2C", "325 to 450 °C": "unlimited growth, with solid C favoured; the precursor by itself deposits more if its residues can form Mo2C", "475 to 600 °C": "unlimited growth, with solid MoC favoured; the precursor by itself deposits more if its residues can form Mo2C", "625 to 650 °C": "unlimited growth, with solid MoC favoured"}, "°C": [100, 150, 200, 250, 300, 350, 400], "Mo in a cycle": [0.15, 1.1, 19, 60, 210, 170, 240], "Mo from the precursor alone, with no sink for its carbon": [0.16, 1.1, 2.0, 41, 160, 100, 57], "the same if its residues can form solids": [0.42, 8.8, 190, 3000, 28000, 120000, 120000], "Mo from the precursor alone, if its residues can form solids, and its carbon graphite, with no barrier": [0.42, 8.8, 190, 3000, 28000, 120000, 120000], "still_changing_in_the_last_cycle": "200 to 225 and 275 to 450 °C", "C left in broken ligands by its first dose": [2.3, 5.3, 5.3, 5.4, 5.5, 5.3, 5.1], "at_75_°C_where_the_cycles_give_no_growth": {"left_on_each_nm2": {"N*": 14, "O*": 2.2, "Mo(CO)3*": 1.8, "C2*": 1.1}, "most_limiting_step": "Mo(CO)2* → Mo(CO)* + CO*, in the dose and purge of N2H4. Its barrier on the bare face is 0.36 eV. Made ten times faster both ways, it raises the growth a few cycles later from 0.081 to 0.21, the most of 5 tried that pile up no residue. Over the last 20 of 200 more cycles the mean growth is 0.14 with that haste, and 0.076 without."}}, "RPBE": {"outcomes": {"50 to 200 °C": "no growth of Mo, with solid Mo2C favoured", "225 °C": "no growth of Mo, with solid Mo2C favoured; the precursor by itself deposits more if its residues can form Mo2C", "250 to 275 °C": "unlimited growth, with solid Mo2C favoured; the precursor by itself deposits more if its residues can form Mo2C", "300 to 650 °C": "unlimited growth, with solid Mo2C favoured"}, "°C": [100, 150, 200, 250, 300, 350, 400], "Mo in a cycle": [0, 0.021, 0.071, 0.25, 0.7, 3.7, 24], "Mo from the precursor alone, with no sink for its carbon": [0, 0.0063, 0.07, 0.17, 1.1, 5.0, 22], "the same if its residues can form solids": [0, 0.01, 0.11, 0.48, 0.17, 0.1, 0.28], "Mo from the precursor alone, if its residues can form solids, and its carbon graphite, with no barrier": [0, 0.011, 0.12, 0.31, 0.15, 0.098, 0.3], "C left in broken ligands by its first dose": [0.63, 4.9, 4.9, 4.9, 4.9, 4.8, 4.8], "at_225_°C_where_the_cycles_give_no_growth": {"left_on_each_nm2": {"N*": 8.4, "O*": 4.9, "C2*": 2.4, "Mo*": 0.67}, "most_limiting_step": "Mo(CO)3* → Mo(CO)2* + CO*, in the dose and purge of Mo(CO)6. Its barrier on the bare face is 0.96 eV. Made ten times faster both ways, it raises the growth a few cycles later from 0.12 to 0.61, the most of 16 tried that pile up no residue. Over the last 20 of 200 more cycles the mean growth is 0.32 with that haste, and 0.11 without."}}, "rev-vdW-DF2, if every adsorbate crowds every other": {"50 to 75 °C": "no growth of Mo, with solid MoC favoured", "100 °C": "no growth of Mo, with solid MoC favoured; the precursor by itself deposits more if its residues can form Mo2C", "125 to 175 °C": "no growth of Mo, with solid C favoured; the precursor by itself deposits more if its residues can form Mo2C", "200 to 575 °C": "unlimited growth, with solid MoC favoured; the precursor by itself deposits more if its residues can form Mo2C", "600 to 650 °C": "unlimited growth, with solid MoC favoured"}}, "one_simulated_cycle": {"about": "Cycle 100 of rev-vdW-DF2's simulation at 100 °C, on each nm². Only the largest amounts are given.", "doses": [{"dose": "Mo(CO)6", "gases_given_off_less_taken_up": {"CO(g)": 0.83, "Mo(CO)6(g)": -0.15, "H2(g)": 0.0056}, "left_after_its_purge": {"N*": 14, "O*": 5.6, "C2*": 2.8, "H*": 0.2, "Mo*": 0.058}}, {"dose": "N2H4", "gases_given_off_less_taken_up": {"CO(g)": 0.099, "H2(g)": 0.013, "N2H4(g)": -0.0094, "N2(g)": 0.0075}, "left_after_its_purge": {"N*": 14, "O*": 5.6, "C2*": 2.8, "H*": 0.21, "Mo*": 0.058}}]}, "simulated_window_up_to_400_°C": {"rev-vdW-DF2": "none", "r²SCAN+rVV10": "none", "optB88-vdW": "none", "RPBE": "none", "agreement": "No functional has one.", "rev-vdW-DF2, if every adsorbate crowds every other": "none", "self-limited growth, without the window's other conditions": {"rev-vdW-DF2": "none", "r²SCAN+rVV10": "none", "optB88-vdW": "200 °C", "RPBE": "none"}}}